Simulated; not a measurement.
{"material": "amorphous Hf₅₉La₂₄Al₁₇ oxide", "nominal_atomic_percent": {"Al": 6.08, "Hf": 21.11, "La": 8.59, "O": 64.22}, "how_its_cells_were_made": "The learned potential PET-MAD-S 1.6 cooled 6 melts of about 100 atoms (starting temperature 4200 to 4500 K) at 93 to 99 K/ps, with its pressure corrected to DFT's, to 45% of their starting temperature, and then to 300 K in a few ps. VASP, in r²SCAN+rVV10 without spin, then relaxed each glass's atoms and volume at 0 K. Springs kept the hot anions from pairing. So fast a quench leaves more disorder than a real glass has, and the composition may really crystallise or unmix.", "cell": "Number 5 of 6. One cell's values scatter about the glass's.", "atoms_in_the_cell": {"Al": 6, "Hf": 21, "La": 8, "O": 63}, "structure": {"method": "A learned potential's quench, last relaxed in r²SCAN+rVV10 by our DFT code.", "cubic_cell_side_angstrom": 10.88, "positions_angstrom": {"Al": [[4.35, 6.95, 1.49], [1.31, 10.23, 5.58], [0.92, 8.69, 7.57], [3.61, 8.83, 3.68], [9.92, 7.95, 9.93], [8.0, 1.4, 9.71]], "Hf": [[6.11, 3.85, 7.86], [8.17, 6.81, 7.35], [9.07, 9.7, 2.17], [5.7, 6.87, 5.22], [10.42, 2.11, 7.43], [7.92, 5.86, 2.4], [4.21, 1.77, 10.55], [6.6, 1.79, 1.9], [2.47, 6.82, 5.41], [0.26, 5.25, 7.33], [9.76, 7.91, 4.67], [9.92, 0.92, 4.41], [5.83, 4.83, 0.44], [2.92, 3.05, 8.02], [0.73, 4.6, 3.8], [9.48, 2.71, 1.77], [1.04, 7.54, 1.95], [8.73, 4.68, 9.68], [5.9, 10.53, 3.96], [3.62, 10.03, 0.93], [1.49, 1.6, 2.57]], "La": [[8.23, 10.28, 6.99], [1.18, 4.55, 10.79], [6.72, 9.22, 10.35], [0.86, 0.32, 10.11], [4.19, 3.35, 4.87], [4.13, 6.64, 8.54], [4.38, 10.56, 7.59], [8.3, 3.8, 5.13]], "O": [[7.06, 5.65, 4.26], [4.02, 10.33, 2.96], [7.18, 10.47, 2.43], [6.14, 10.6, 5.92], [2.82, 1.08, 1.18], [3.1, 7.54, 2.59], [2.3, 3.22, 3.35], [4.11, 5.83, 4.57], [7.72, 5.9, 0.22], [9.74, 6.32, 6.09], [0.09, 0.58, 6.19], [8.47, 7.7, 2.91], [6.98, 0.2, 8.94], [2.33, 8.87, 4.8], [8.06, 4.71, 7.62], [2.11, 9.93, 7.2], [6.27, 3.23, 6.01], [6.23, 6.29, 7.06], [5.5, 1.57, 3.55], [10.74, 2.68, 3.51], [9.54, 4.85, 3.16], [8.25, 1.45, 0.58], [1.81, 9.26, 0.93], [1.29, 1.76, 8.31], [4.82, 8.45, 0.73], [10.18, 0.52, 2.26], [1.89, 4.82, 8.45], [10.55, 3.69, 6.13], [7.88, 8.06, 5.8], [5.3, 8.53, 4.11], [1.31, 5.44, 2.08], [5.48, 0.42, 0.63], [7.36, 3.79, 1.78], [9.01, 10.02, 4.41], [7.43, 3.06, 9.46], [5.82, 6.15, 2.0], [8.33, 8.34, 8.68], [8.79, 1.62, 6.09], [1.51, 7.06, 7.25], [4.83, 2.24, 8.66], [3.31, 1.92, 6.39], [4.06, 7.6, 6.39], [1.73, 4.93, 5.62], [0.48, 2.3, 0.91], [0.67, 6.76, 4.13], [0.1, 7.06, 0.27], [10.37, 3.83, 8.72], [9.54, 1.02, 8.91], [3.92, 5.78, 0.26], [2.75, 2.99, 10.1], [9.81, 6.35, 8.84], [1.17, 0.3, 4.06], [10.83, 8.94, 6.08], [5.83, 5.2, 9.39], [8.27, 1.98, 3.35], [10.72, 8.76, 2.93], [4.23, 4.46, 7.27], [3.36, 10.83, 9.87], [5.18, 8.72, 8.75], [5.15, 3.0, 0.93], [9.74, 4.17, 0.41], [9.1, 9.08, 0.27], [0.17, 9.04, 9.08]]}}, "density": {"method": "The volume that VASP's r²SCAN+rVV10 gave after the learned potential's quench.", "known_error": "It was 4% from the measured density (root mean square) in 45 oxide glasses and dense films.", "g_per_cm3": 7.77}, "thermal_conductivity": {"method": "Calculated by the harmonic theory of Allen and Feldman, in r²SCAN+rVV10 without spin, by our plane-wave PAW DFT code. That relaxed the cell's atoms again at its volume, to 0.003 eV/Å, and found its force constants by perturbation theory, at 500 eV and Γ. They were interpolated to 4×4×4 wavevectors, with the long-ranged forces of the Born charges. A mode's diffusivity sums its couplings to the others by the heat flux, and we gave that sum's delta function a Gaussian's standard deviation of 1.1 meV, which is four spacings of the lower half of the modes. The modes have Bose–Einstein statistics, and the structure is frozen at every temperature. Anharmonicity, the long free paths of sound waves, any electrons' heat and a film's interfaces are left out.", "known_error": "It usually reads low, and it failed its check on films. For about 55 bulk oxide glasses at room temperature, it gave a median 0.8 of the measured value, and 0.65 to 1.1 for eight in ten. About a quarter of those were measured as diffusivities, which we multiplied by our own heat capacities. For 19 oxide and nitride films the median was 0.8 too, but that range was 0.5 to 1.6, and it predicted the changes between one laboratory's films no better than assuming none. In–Zn and In–Ga–Zn oxides read 0.45 to 0.75, and no oxide of Hf or Zr could be checked. Other temperatures are nearly unchecked, and the cold values can be much lower still, as Si₃N₄'s was at 100 K.", "at_300_k_w_per_m_k": 0.772, "along_x_y_and_z_at_300_k_w_per_m_k": [0.762, 0.737, 0.816], "by_temperature_w_per_m_k": {"100 K": 0.382, "150 K": 0.526, "200 K": 0.636, "250 K": 0.715, "300 K": 0.772, "400 K": 0.842, "500 K": 0.881, "600 K": 0.905}}, "dielectric_response": {"method": "Perturbation theory in r²SCAN+rVV10 by our DFT code, on a shifted 2×2×2 mesh, with the ions' part from the harmonic modes at Γ. One soft mode can dominate that part in a cell.", "known_error": "These weren't themselves checked against measurements. In 356 oxide cells both constants were a median 2% above those of a method in VASP, whose static constant erred by about 25% against measured oxides. That one was 1.6 to 1.8 times too high for five of nine films with much La or Zr, and only 0.4 to 0.6 of the four highest measured constants, those of Nb₂O₅, SrTa₂O₆, LaLuO₃ and a bismuth borate.", "electronic_dielectric_constant": 4.06, "static_dielectric_constant": 20.3, "mean_born_charges_e": {"Al": 2.93, "Hf": 4.75, "La": 4.2, "O": -2.39}}, "run_times": ["r²SCAN+rVV10 relaxation, perturbation theory with a field and Allen–Feldman sums in our DFT code (98 atoms): 743 s on 16 vCPUs (AMD EPYC)."]}